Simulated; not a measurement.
{"formula": "CoPO4", "space_group": "Pna2_1", "property": "altermagnetism and spin splitting", "method": {"name": "r²SCAN+U (U = 2.3 eV on Co)", "program": "dft", "known_error": "Its classing of a given order agreed with a second analysis for all 137 antiferromagnets in our tests, and r²SCAN overstated the largest splitting by 40% in the one metal that we set against photoemission (Yang et al., arXiv:2405.12575)."}, "notes": ["In the calculated order, spins are opposed in all of the Co–Co pairs at 4.41 Å and in none at 5.02 Å. The real crystal's pattern can be another.", "The remaining notes are on the crystal's structure and ground state.", "In our tests on oxides, the gap in r²SCAN with a U missed measured ones by 0.5 eV on average, and was about as often too wide as too narrow.", "r²SCAN+U can choose the wrong magnetic order, or give one to a crystal that really has none."], "caution": "The crystal's structure or ground state is in some doubt; see the notes after the results.", "structure": {"cell": {"a": 10.265, "b": 7.565, "c": 5.016}, "sites": [["Co", "4a", 0.1055, 0.1926, 0], ["P", "4a", 0.172, 0.9646, 0.4915], ["O", "4a", 0.0715, 0.8164, 0.5468], ["O", "4a", 0.1363, 0.1337, 0.6427], ["O", "4a", 0.176, 0.0043, 0.1919], ["O", "4a", 0.1934, 0.3963, 0.0791]], "relaxed_in": "r²SCAN+U (U = 2.3 eV on Co)", "starting_structure": "a calculated one from the Materials Project"}, "values": {"is_altermagnet": true, "largest_spin_moment_within_a_sphere_μB": 2.89, "wave_type": "d", "mean_splitting_in_the_top_1_eV_of_filled_states_eV": 0.017, "mean_splitting_in_the_bottom_1_eV_of_empty_states_eV": 0.005, "largest_splitting_in_those_filled_states_eV": 0.13, "is_clearly_below_other_sorts_of_order": true, "best_other_order_less_best_altermagnet_meV_per_magnetic_atom": 3.1}, "measured": ["Measured on CoPO4 (Pnma): ordered moment 3.1 μB (for Co, neutron powder diffraction)."], "ground_state": {"method": "r²SCAN+U", "program": "dft", "energy_above_hull_meV_per_atom": 69, "magnetic_order": "antiferromagnetic"}, "notes_on_the_results": {"notes": ["It is an altermagnet, of d-wave type. No translation or inversion takes one spin's atoms to the other's, but a twofold screw rotation does. So the two spins' bands are split, with a sign that changes across two surfaces through Γ. Of the orders that were searched, the best that isn't an altermagnet lies 3.1 meV per Co higher. That compares the best order of each sort on the structure and k-points of the search's rougher runs, and so leaves out what each gains by relaxing. An order that alternates from cell to cell is no altermagnet. For each of the 7 distinct ways to double the cell, the one that is most like this order was also run, with no atom moved from this order's own relaxed structure. The lowest of those, which alternates across the (110) planes, lies 3.1 meV per Co higher. The energy that is given for the best other order counts the lowest of the doubled cells too.", "The splittings leave out spin–orbit coupling, and are between each band and the same band of the other spin at its k-point. A mean splitting is over a mesh of 251 k-points that is skewed to keep off the planes where symmetry allows no splitting. The largest splitting found in the top 1 eV of the filled states is 0.13 eV, between −1.08 and −0.95 eV from the valence top, at a point near k = (0.23, 0.01, 0.21). Bands are paired in order of energy, which understates a splitting where they cross. Here k is in the reciprocal axes of the conventional cell.", "The remaining notes are on the crystal's structure and ground state.", "Another structure of this formula, one from the Materials Project in space group Cmcm, lies 54 meV per atom below the crystal.", "Another structure of this formula, one from the Materials Project in space group Pnma, lies 47 meV per atom below the crystal."]}, "run_times": {"this_property": ["r²SCAN+U single point with band energies (24 atoms, 96 k-points, bands at 125 k-points, spin-polarised): 1.9 min on 16 vCPUs (Intel Xeon).", "r²SCAN+U single point, 8 runs (spin-polarised): from 21 s to 79 s (both of those: 48 atoms, 32 k-points) on 16 vCPUs, summing to 6.2 min.", "Together these used 2.2 vCPU-hours."]}}